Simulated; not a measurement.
{"formula": "KSrHgSb", "space_group": "F-43m", "property": "band gap", "method": {"name": "HSE06, without phonons or spin–orbit coupling, but for the values that name the coupling", "program": "dft", "known_error": "In our tests on 150 semiconductors to which it gave 1 to 4 eV, HSE06 missed the measured gap by 0.3 eV on average, and was up to about 1 eV too narrow in ionic ones."}, "notes": ["The change that spin–orbit coupling makes to the gap is from HSE06 made self-consistent with it.", "In our tests on 16 gaps under 4 eV, HSE06 with the coupling was 0.2 eV narrower than measured on average, and it can be 1 eV narrower in an ionic crystal."], "values": {"band_gap_eV": 1.37, "gap_type": "direct", "valence_top_at": "L", "conduction_bottom_at": "L", "least_direct_gap_eV": 1.37, "band_gap_with_spin_orbit_eV": 1.0, "least_direct_gap_with_spin_orbit_eV": 1.0}, "structure": {"cell": {"a": 8.031}, "sites": [["K", "4a", 0, 0, 0], ["Sr", "4b", 0.5, 0.5, 0.5], ["Hg", "4c", 0.25, 0.25, 0.25], ["Sb", "4d", 0.75, 0.75, 0.75]], "relaxed_in": "r²SCAN+rVV10", "starting_structure": "a calculated one from the Alexandria database"}, "ground_state": {"method": "r²SCAN+rVV10", "program": "dft", "energy_above_hull_meV_per_atom": 11, "band_gap_eV": 1.22, "band_gap_with_spin_orbit_eV": 0.86, "magnetic_order": "none"}, "run_times": {"this_property": ["HSE06 single point with band energies, 2 runs (4 atoms): 12 s (3×3×3 k-mesh, bands at 3 k-points) and 18 s (5×5×5 k-mesh, bands at 5 k-points) on 16 vCPUs (Intel Xeon).", "HSE06+SOC single point with band energies (4 atoms, 3×3×3 k-mesh, bands at 3 k-points): 44 s on 16 vCPUs (Intel Xeon).", "Together these used 20 vCPU-minutes."]}}